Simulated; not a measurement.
{"formula": "Pb", "space_group": "Fm-3m", "property": "surface energy and work function", "of": {"face": "(1 1 0)", "termination": "Pb, with Pb at 1.77 Å beneath it as cut"}, "method": {"name": "r²SCAN on a slab", "program": "dft", "known_error": "In our r²SCAN tests, work functions were 0.2 eV too low on average and up to 0.7 (37 faces of 16 crystals), and five elements' mean surface energies within 21% of measurement; compounds' are untested."}, "notes": ["The surface stress is rough: in our test on one face of a metal, it went from 0.8 to 1.9 N/m with the mesh and the thickness.", "The cut breaks 34.0 Pb–Pb (3.53 Å) bonds per nm², for the two new faces together.", "The slab is bare and stoichiometric. A learned potential (PET-OMat) chose its cut and starting positions, from which r²SCAN relaxed it. A reconstruction may have been missed, and no other thickness was tried.", "The values leave out spin–orbit coupling."], "caution": "Some of these results are doubtful; see the notes after them.", "values": {"surface_energy_J_per_m2": 0.34, "work_function_eV": 3.78, "tensile_surface_stress_averaged_over_directions_N_per_m": 0.0, "outer_atoms_move_out_from_slab_middle_A": {"Pb": -0.3}}, "measured": ["The measured work function is 4.25 eV, on a polycrystal (quoted by Tran et al., arXiv:1902.07811, 2019).", "A measured value depends on the face, and on how clean and flat the surface was.", "Measured on Pb (Fm-3m): mean surface energy 0.56 J/m² (generally measured just below the melting point).", "Measured on Pb (fcc, Fm-3m): mean surface energy 0.61 J/m² (best value, extrapolated to 0 K).", "Measured on Pb (Fm-3m): work function 4.14 eV (photoelectric).", "Measured on Pb (fcc, Fm-3m): work function 4.25 eV (photoelectric emission)."], "structure": {"cell": {"a": 4.996}, "sites": [["Pb", "4a", 0, 0, 0]], "relaxed_in": "r²SCAN", "starting_structure": "a measured one from the Crystallography Open Database", "slab": {"atoms": 9, "thickness_A": 15.9, "surface_cell": {"a": 3.53, "b": 5.0, "gamma": 90.0}}}, "ground_state": {"method": "r²SCAN", "program": "dft", "energy_above_hull_meV_per_atom": 0, "magnetic_order": "none"}, "notes_on_the_results": {"notes": ["The atoms of so soft a crystal can stay where the learned potential left them, with forces under the limit, so the outer atoms' moves are unsure.", "Another cut of this face gives 0.35 J/m²."]}, "run_times": {"this_property": ["The learned potential PET-OMat, first guess at the structure, which DFT may not use (1 atom): 8 s on 4 vCPUs (AMD EPYC).", "The learned potential PET-OMat, screening and relaxations of candidate slabs, 3 runs (at most 112 atoms): from 22 s (1 face) to 30 s (7 faces) on 16 vCPUs (AMD EPYC), summing to 76 s.", "r²SCAN relaxation in a fixed cell, 2 runs (121 k-points, cell with vacuum, 4 steps): 11 s (5 atoms) and 22 s (6 atoms) on 4 vCPUs (AMD EPYC).", "r²SCAN relaxation in a fixed cell, 2 runs (cell with vacuum, 4 steps): 11 s (9 atoms, 88 k-points) and 29 s (18 atoms, 44 k-points) on 16 vCPUs (AMD EPYC).", "r²SCAN single point, 6 runs: from 11 s (5 atoms, 256 k-points, cell with vacuum) to 44 s (1 atom, 6,512 k-points) on 4 vCPUs (AMD EPYC), summing to 2.7 min.", "r²SCAN single point, 2 runs: 21 s (2 atoms, 3,552 k-points) and 30 s (18 atoms, 96 k-points, cell with vacuum) on 16 vCPUs (AMD EPYC).", "Together these used 58 vCPU-minutes.", "These runs were for 4 cuts of its faces together."]}}